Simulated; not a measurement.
{"step": "Ru(C6H6)(chd)* → Ru(cyclo[CCHCHCHCHCH])(chd)* + H*", "covered_by": "CO*, 10 in the cell, or 5.9 a nm²", "abbreviations": {"chd": "1,3-cyclohexadiene, C6H8", "C6H6": "benzene, C6H6"}, "face": "Ru(10-15)", "about": "Part of a network of reactions for the thermal atomic layer deposition of Ru on itself. The slab was cut from the crystal at rev-vdW-DF2's lattice (a = 2.711, c = 4.276 Å), and is 7.2 Å thick, with its lowest 50% of atoms held. It has narrow (0001) terraces, between steps of both close-packed sorts. In rev-vdW-DF2's tests of this slab with Cl, CO and an adatom, a finer k-mesh than the energies' moved an energy of adsorption by up to 0.01 eV (0.6%), a wider cell (where the site was the same) by 0.01 eV (0.6%), and more held layers by 0.13 eV (7.0%), where the percentages are of those energies' mean size.", "method": "Plane-wave PAW DFT in our DFT code. rev-vdW-DF2 made the structures and vibrations, from starts that learned potentials proposed, and r²SCAN+rVV10, optB88-vdW and RPBE are single points on those structures. optB88-vdW is close kin to rev-vdW-DF2, so their agreement shows little. RPBE has no dispersion, so it binds large fragments too weakly, to the slab and to each other. A star marks what is adsorbed. Energies are electronic, with no zero-point energy unless they say so. PET-MAD ran with D3 dispersion. The slab is Ru100, with its lowest 50 atoms held, in a cell of 1.69 nm² by 25 Å, with a dipole correction. Its k-mesh is 2×2 shifted for structures and 2×2 shifted for energies, which are extrapolated from a Gaussian smearing of 0.2 eV. Each energy had a search for lower electronic states. rev-vdW-DF2's also tested for a magnet, and the other methods have spin only where it found one. In a bond or a structure the slab's atoms are marked (s) and the layer's (l), and z is from the slab's highest atom under the layer alone. Atoms count as bonded within 1.22 times the sum of their covalent radii plus 0.1 Å, and hollows of different stacking aren't told apart. Wavenumbers are with the slab held still, so by the reduced mass the stretch of a bond to one of its atoms is too low, by up to about half where that atom is much the lighter. The layer is held still too, so the stretch of a heavy atom's bond to one of its light atoms can be several times too low. The layer's copies are spectators, and whatever the equation names is added to them. Every structure has that same count, which stay whole on the slab but are arranged anew, and its energy is taken against the layer alone, as its own search arranged it, which needn't be the lowest way. What is added can squeeze the spectators into the rest of a small cell, which can cost more than on a wide face at this coverage. Only a metal atom that is added, bare or in a complex, may bond to spectators, and not if one of its ligands is their like. Any other bond to one counts as another species, and so as another step. Whether such a layer would form, or last at a process's temperature, isn't tested here. Each reactant and product is at its lowest found, in a cell of its own with the whole layer. But Ru(C6H6)(chd)* was sought by landing the free molecule, so a lower form may lie behind a barrier. A path may pass through such a form, and the values still count from the given one.", "the_layer_alone_in_rev-vdW-DF2": {"copies_by_their_bonds": {"C to 2 Ru": 10}}, "search": "The learned potential PET-MAD began 18 scans and 40 guesses with the bonds half made, tried tops in 64 further arrangements of the spectators, and refined the lowest. DFT tried 2 of its lowest paths, and a lower one may exist. Moves between sites, of the spectators too, are taken to be faster than the step.", "known_errors": ["Against 15 barriers of small molecules on Ru, Rh, Ir and NiAl, derived from measurements (three are those of functionals that match molecular beams, one of them RPBE), the mean absolute error was 0.41 eV (46% of the mean size) in rev-vdW-DF2, 0.50 (55%) in r²SCAN+rVV10, 0.35 (39%) in optB88-vdW and 0.16 (18%) in RPBE. On average rev-vdW-DF2 put the 7 from the gas 0.56 eV (77%) too low, the 5 splittings on the surface 0.29 eV (31%) too low and the 3 recombinations 0.28 eV (22%) too high. In rev-vdW-DF2, 29 differences between them of over 0.2 eV (0.87 on average) were 58% off, and 86% had the right sign. So rev-vdW-DF2 missed our pass mark (0.2 eV and 25%, with differences under 50% off and 85% right in sign). RPBE met it. Trends between faces are barely tested. No measured case had a halogen, a precursor or a large ligand, or was on Mo or a silicide.", "In all 26 whole reactions that were checked against tabulated enthalpies (of metal halides, carbonyls and RuO₄), all four methods put the way from the gaseous precursor to the film too far uphill, by a mean 1.6 to 1.9 eV a molecule (47% to 57% of the mean size). Their spread doesn't show this error, and how it's shared among the steps is unknown.", "That check is of clean faces. Among spectators only two values were checked, water's binding among O on Ru and CO's barrier to burning among O on Rh (with 0.44 of a layer, against the measured 0.5), and the mean absolute error was 0.18 eV (20% of the mean size) in rev-vdW-DF2, 0.33 (37%) in r²SCAN+rVV10, 0.18 (21%) in optB88-vdW and 0.27 (30%) in RPBE. These are too few for a pass.", "A lower arrangement may exist. A fragment that is no step's reactant has seldom had such a start.", "Of 161 random states and tops on covered faces, a search twice as long from another seed found one lower by over 0.1 eV for 29 (18%), by 1.12 eV at most, and only a higher one for 25. It found one for 1 of the 2 that had none.", "In 14 random cases with no spin in the narrower cells, VASP's r²SCAN+rVV10 gave the saddles' heights over their two ends within 0.008 eV of this program's on average (1.0% of their mean size), and 0.04 eV at worst."], "outcome": "The top is a saddle that was converged on DFT's forces, with a negative curvature along its mode. DFT relaxations from its two sides gave the structures before and after it. Those could stop at 0.05 eV/Å, so either may be a shelf and no true minimum.", "top_above_the_reactants_eV": {"covered": {"rev-vdW-DF2": 0.55, "r²SCAN+rVV10": 0.67, "optB88-vdW": 0.65, "RPBE": 0.57, "range": "0.12 eV, 20% of their mean size (0.12 eV without RPBE)"}, "clean": {"rev-vdW-DF2": 0.24, "r²SCAN+rVV10": 0.24, "optB88-vdW": 0.28, "RPBE": 0.28}}, "top_above_the_free_molecule_eV": {"covered": {"rev-vdW-DF2": -3.38, "r²SCAN+rVV10": -3.93, "optB88-vdW": -3.2, "RPBE": 0.5, "range": "4.43 eV, 161% of their mean size (0.73 eV without RPBE)", "signs": "differ, but only by RPBE's"}, "clean": {"rev-vdW-DF2": -3.84, "r²SCAN+rVV10": -4.44, "optB88-vdW": -3.51, "RPBE": -0.75}}, "rise_of_the_top_from_the_clean_face_eV": {"rev-vdW-DF2": 0.46, "r²SCAN+rVV10": 0.51, "optB88-vdW": 0.31, "RPBE": 1.25, "range": "0.94 eV, 149% of their mean size (0.20 eV without RPBE)", "signs": "agree"}, "rates": {"about": "By transition-state theory, at kT/h over the highest in free energy of the top and the two sides, with no tunnelling, diffusion or count of equivalent paths. Where two fragments meet, a constant is per site, and is to be multiplied by both coverages. The adsorbate's atoms vibrate harmonically on a rigid slab, with imaginary modes and those under 50 cm⁻¹ raised to that, which understates the entropy of what is loosely bound. They leave out the layer's own vibrations and the entropy of its arrangements. The products apart have no energy here, so no rise to them is counted.", "°C": [200, 300, 400], "forward": {"rev-vdW-DF2_zero_point_change_to_the_top_eV": -0.13, "rev-vdW-DF2_prefactor_over_the_top_at_300_°C_per_s": "8.4e+12", "log10_rate_constant_per_s": {"rev-vdW-DF2": [8.3, 9.2, 9.8], "r²SCAN+rVV10": [7.1, 8.2, 8.9], "optB88-vdW": [7.3, 8.4, 9.1], "RPBE": [8.2, 9.1, 9.7], "range": [1.2, 1.0, 0.9], "range_without_RPBE": [1.2, 1.0, 0.9]}}, "from_the_gas": {"about": "Of an ideal gas that is trapped at every collision, and then either leaves or takes this step, on 15 sites a nm². It assumes a free way to where the path begins, which may be a ready hole in the layer, so the real chance may be orders of magnitude lower.", "collisions_per_site_and_s_at_10_Pa": [5000.0, 4600.0, 4200.0], "log10_chance_per_collision_if_the_way_in_is_free": {"rev-vdW-DF2": [0.0, 0.0, 0.0], "r²SCAN+rVV10": [0.0, 0.0, 0.0], "optB88-vdW": [0.0, 0.0, 0.0], "RPBE": [-9.6, -8.9, -8.4], "range": [9.6, 8.9, 8.4], "range_without_RPBE": [0.0, 0.0, 0.0]}}}, "in_rev-vdW-DF2": {"apart": {"Ru(C6H6)(chd)*": "Ru to 5 Ru; C to 2 Ru (×2); H to 1 Ru; C to 1 Ru (×4)", "H*": "H to 3 Ru"}, "along_the_path": {"before": {"eV_against_the_top_on_the_structures_mesh": -0.33, "parting_C16–H17_Å": 1.14, "bonded": "Ru to 5 Ru; C to 2 Ru (×2); H to 1 Ru; C to 1 Ru (×4)"}, "top": {"eV_against_the_top_on_the_structures_mesh": 0.0, "parting_C16–H17_Å": 1.6, "bonded": "Ru to 5 Ru; C to 2 Ru; H to 1 Ru; C to 1 Ru (×5)"}, "after": {"eV_against_the_top_on_the_structures_mesh": -0.5, "parting_C16–H17_Å": 2.65, "bonded": "Ru to 5 Ru; C to 2 Ru; H to 3 Ru; C to 1 Ru (×5)"}}, "at_the_top": {"bonds_to_the_slab_Å": {"Ru1–Ru(s)": [2.61, 2.63, 2.74, 2.78, 2.78], "C16–Ru(s)": [2.07, 2.22], "H17–Ru(s)": [1.66], "C18–Ru(s)": [2.2], "C20–Ru(s)": [2.31], "C22–Ru(s)": [2.19], "C24–Ru(s)": [2.34], "C26–Ru(s)": [2.27]}, "own_bonds_Å": {"Ru1–C2": 2.21, "Ru1–C4": 2.2, "C2–C4": 1.43, "Ru1–C6": 2.25, "C4–C6": 1.42, "C6–C8": 1.51, "C8–C11": 1.54, "Ru1–C14": 2.31, "C2–C14": 1.42, "C11–C14": 1.51, "C16–C18": 1.44, "C18–C20": 1.46, "C20–C22": 1.42, "C22–C24": 1.43, "Ru1–C26": 2.29, "C16–C26": 1.49, "C24–C26": 1.46, "Ru1–H27": 1.87, "C26–H27": 1.16}, "bader_charge_e": -0.24, "bader_charges_e": {"Ru1": 0.31, "C2": -0.11, "C4": -0.09, "C6": -0.09, "C8": 0.05, "C11": 0.05, "C14": -0.1, "C16": -0.22, "C18": -0.12, "C20": -0.1, "C22": -0.09, "C24": -0.13, "C26": -0.19}, "work_function_eV": {"the_layer_alone": 6.59, "with_it": 5.43}, "wavenumbers_cm-1": "727i 70 80 91 114 136 142 155 166 222 243 254 266 281 290 324 344 405 408 468 509 523 539 548 565 573 607 767 769 787 799 811 837 840 843 871 878 887 900 904 958 969 994 997 1003 1031 1040 1097 1121 1124 1136 1158 1214 1217 1235 1247 1293 1307 1314 1338 1385 1399 1406 1413 1429 1445 1450 1843 2371 2604 2923 2924 2935 2959 2977 3022 3034 3047 3085 3093 3119", "to_the_nearest_spectators_Å": ["H7–C(l) 2.51", "H7–O(l) 2.52", "H21–C(l) 2.58"], "structure_Å": "Ru1 0.00 0.00 0.71; C2 1.36 -1.11 2.06; H3 2.32 -1.54 1.73; C4 0.14 -1.84 1.90; H5 0.13 -2.84 1.45; C6 -1.02 -1.15 2.34; H7 -1.98 -1.59 2.07; C8 -1.01 -0.37 3.64; H9 -1.16 -1.10 4.45; H10 -1.89 0.30 3.67; C11 0.30 0.40 3.81; H12 0.83 0.08 4.72; H13 0.11 1.48 3.95; C14 1.24 0.18 2.64; H15 2.14 0.81 2.63; C16 -2.14 2.54 0.39; H17 -3.24 1.46 0.86; C18 -2.65 3.86 0.66; H19 -3.75 3.95 0.91; C20 -1.83 4.83 1.37; H21 -2.33 5.72 1.77; C22 -0.60 4.43 1.96; H23 -0.11 5.06 2.70; C24 -0.08 3.12 1.71; H25 0.75 2.81 2.35; C26 -0.86 2.11 1.01; H27 -1.08 1.18 1.67; Ru(s) -0.81 1.30 -1.61; Ru(s) 0.50 -1.09 -1.61; Ru(s) -2.10 -0.93 -0.86; Ru(s) 1.06 2.36 -0.18; Ru(s) 2.44 0.04 -0.29; Ru(s) -2.10 3.74 -1.47; Ru(s) -3.42 1.43 -0.79; Ru(s) -0.05 4.93 -0.10; C(l) -4.36 -2.16 1.48; O(l) -2.11 -4.04 2.63; C(l) -2.29 8.27 1.36"}}, "doubts": ["The barrier to getting through the layer from the gas has no estimate here, and may be what limits this step.", "Some of these results are doubtful; see the notes after them."], "notes_on_the_results": {"doubts": ["Ru(C6H6)(chd)* has a ring that lies on the surface, and holds its Ru by only one carbon, so it's well on the way to splitting.", "Ru(C6H6)(chd)* on the clean face has a ring that lies on the slab, and holds its Ru by only one carbon, so it's well on the way to splitting.", "In rev-vdW-DF2 2 of 4 starts of Ru(C6H6)(chd)* on the clean face didn't stay as they were. The lowest of those became Ru(chd)* + C6H6*, 0.92 eV below the given state, which may be short-lived."]}, "run_times": ["a search for a fragment's layers with the learned potential PET-MAD (170 atoms): 7,143 s on 16 vCPUs (AMD EPYC).", "anneals by molecular dynamics, and relaxations with a learned potential, and not DFT (120 atoms): 60 s on one shared H100.", "relaxations with a learned potential, and not DFT (120 atoms): 2 s on one shared H100.", "rev-vdW-DF2 relaxation of a slab in our DFT code, 4 runs (120 atoms): 551 to 918 s each on 16 vCPUs (AMD EPYC, Intel Xeon).", "rev-vdW-DF2 single point on a slab in our DFT code, with a search for lower electronic states, 3 runs (120 to 147 atoms): 83 to 2,431 s each on 16 vCPUs (Intel Xeon).", "a search for a fragment's poses with the learned potential PET-MAD (127 atoms): 1,795 s on 16 vCPUs (AMD EPYC).", "a search for a step's saddles with the learned potential PET-MAD, 2 runs (127 to 147 atoms): 1,218 to 1,588 s each on 16 vCPUs (AMD EPYC).", "a search for a fragment's poses among spectators with the learned potential PET-MAD (147 atoms): 2,793 s on 16 vCPUs (AMD EPYC).", "rev-vdW-DF2 search for a saddle and its ends in our DFT code, with the learned potential PET-MAD choosing the steps (147 atoms): 2,177 s on 16 vCPUs (AMD EPYC).", "r²SCAN+rVV10 single point on a slab in our DFT code, with a search for lower electronic states, 2 runs (120 to 147 atoms): 793 to 1,995 s each on 16 vCPUs (Intel Xeon).", "optB88-vdW single point on a slab in our DFT code, with a search for lower electronic states, 2 runs (120 to 147 atoms): 137 to 231 s each on 16 vCPUs (Intel Xeon).", "RPBE single point on a slab in our DFT code, with a search for lower electronic states, 2 runs (120 to 147 atoms): 59 to 61 s each on 16 vCPUs (AMD EPYC).", "rev-vdW-DF2 force constants of an adsorbate by finite differences in our DFT code, 5 runs (147 atoms): 1,190 to 4,362 s each on 16 vCPUs (AMD EPYC, Intel Xeon)."]}